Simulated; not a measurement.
{"formula": "MgO", "space_group": "Fm-3m", "property": "point defect", "of": {"defect": "Mn on Mg's site"}, "method": {"name": "r²SCAN supercell at one k-point, searched from several starting structures in PBEsol, corrected for its size, and set against HSE06's band edges, with the energies of the states that are stable or nearly so from a larger supercell of 160 atoms", "program": "VASP 6.6.1, with our DFT code for the band edges and the permittivity, and pydefect 0.10.1 for the correction", "known_error": "Twenty-nine levels of Ti to Cu, nearly all in tetrahedral semiconductors, were 0.2 eV from measured ones on average, but both in gaps of over 3.5 eV were 0.8 too high; formation energies were 0.5 eV off for Schottky and Frenkel pairs, nearly all in halides, and a like calculation of neutral oxygen vacancies was 0.8 eV off; those tests had no larger supercell."}, "notes": ["Where Mn has a partly filled d or f shell, its levels are less sure, since r²SCAN misplaces such a shell.", "The remaining notes are on the crystal's structure and ground state.", "The gap in r²SCAN is typically 20 to 30% too narrow, by our tests."], "caution": "Some of these results are doubtful; see the notes after them.", "values": {"host_band_gap_eV": 6.54, "stable_charges": [2, 1, 0], "transition_levels": [{"charges": "+2/+1", "above_valence_band_eV": 2.14, "below_conduction_band_eV": 4.4}, {"charges": "+1/0", "above_valence_band_eV": 2.96, "below_conduction_band_eV": 3.58}], "formation_energy_with_fermi_level_at_valence_band_top_eV": {"+2": -4.9, "+1": -2.76, "0": 0.2, "-1": 7.38}, "formation_energy_with_fermi_level_in_mid_gap_eV": 0.2, "growth_for_these_energies": {"favours_the_defect": "most", "chemical_potentials_from_elements_at_0_K_eV": {"Mn": -0.64, "Mg": -2.78}, "in_equilibrium_with": ["solid MnO from the Materials Project"]}, "unpaired_electrons": {"+2": 3, "+1": 4, "0": 5}, "capture_of_a_carrier": {"charge_before": 1, "captures": "electron", "zero_phonon_line_eV": 3.58, "relaxation_energy_eV": 1.59, "mean_phonon_energy_meV": 73, "huang_rhys_factor": 21.7, "classical_barrier_to_nonradiative_capture_eV": 0.63, "emission_peak_if_radiative_eV": 1.99, "emission_width_at_300_K_eV": 0.85}}, "structure": {"cell": {"a": 4.204}, "sites": [["Mg", "4a", 0, 0, 0], ["O", "4b", 0.5, 0.5, 0.5]], "relaxed_in": "r²SCAN", "starting_structure": "a measured one from the Crystallography Open Database"}, "ground_state": {"method": "r²SCAN", "program": "our DFT code", "energy_above_hull_meV_per_atom": 0, "magnetic_order": "none"}, "notes_on_the_results": {"notes": ["Charges from +3 to −1 were calculated, in a supercell of 78 atoms whose images lie 9.9 Å apart. There, at one mean-value k-point, away from Γ, VASP relaxed 25 defect structures with PBEsol, and then, with r²SCAN, the best at each charge that the defect held. A relaxation stops, often at its first step in the second functional, once it is predicted to gain under 4 meV more in the first or 8 meV in the second, and that gain is counted. One that runs out of steps may have up to 50 meV left. The size correction (after Kumagai and Oba) uses a static permittivity of 9.8.", "Aligned by the mean electrostatic potential, HSE06's valence-band top lies 0.84 eV below r²SCAN's, and its conduction-band bottom 0.04 eV above r²SCAN's, whose gap is 5.66 eV with the supercell's settings. Unless it is said below, a deep level stays put while those edges move, so its depth changes by that edge's shift.", "With r²SCAN, VASP also relaxed the states that are stable or nearly so in a larger supercell, of 160 atoms whose images lie 12.6 Å apart, and corrected them likewise. That changed their energies by −0.10 eV at +2, −0.02 eV at +1 and 0.00 eV at 0. The results include those changes, while the structures, the relaxation that follows a capture and any other state's energy are the first cell's. Counting from the valence-band top, the first cell alone gave (+2/+1) at 2.06 eV; (+1/0) at 2.94 eV.", "At a charge of +2, with three unpaired electrons and 98% of the atoms' spin on one Mn, it has 6 O at 1.94 Å, where Mg had 6 O at 2.10 Å. At a charge of +1, with four unpaired electrons and 96% of the atoms' spin on one Mn, it has 6 O at 1.99 to 2.18 Å, where Mg had 6 O at 2.10 Å. At a charge of 0, with five unpaired electrons and 93% of the atoms' spin on one Mn, it has 6 O at 2.15 Å, where Mg had 6 O at 2.10 Å.", "At a charge of +1 the defect can capture an electron from the conduction-band bottom, which frees 3.58 eV. The atoms then move, by 1.5 amu^½ Å in mass-weighted distance, and give 1.59 eV to phonons, so the emission peaks at 1.99 eV. Of that relaxation, 0.51 eV is the correction for the cell's size, mostly for the ions' polarisation beyond it. The motion and its forces are only those within the cell. By the forces that set off that motion, the phonons' mean energy is 73 meV, and so the Huang–Rhys factor is 22. That makes the band 0.80 eV wide at half its height in the cold, and 0.85 eV at 300 K. The two states' parabolas cross 0.63 eV up, which is the classical barrier to capture without light. Any error in HSE06's gap passes into these energies. Stiff modes rule the phonons' mean energy, so the Huang–Rhys factor is a lower bound. This isn't the light of a transition within Mn's own d or f shells, which wasn't calculated. In our tests in GaN, this method's emission peaks were 0.15 to 0.9 eV too low.", "With the Fermi level at the valence-band top, the formation energy is −2.23 eV at a charge of +3. By these runs that charge is never stable, and in a larger cell the defect may not keep it.", "O₂ is taken as no richer than at 1000 K and 1 bar, and all else is at 0 K. With the Fermi level less than 2.76 eV above the valence-band top its energy is below zero, so it would form until it had pushed the Fermi level back.", "Only the nearest neighbours are listed, so longer bonds may be left out. HSE06 often makes so wide a gap too narrow, by a few tenths of an eV or, in the widest, by over 2 eV, so levels may lie further from one edge or both than is given, and one just inside the true gap may be missed. The edges' error also passes into the formation energies of charged states, and of those with a shallow or localised carrier.", "The remaining notes are on the crystal's structure and ground state.", "Learned potentials relaxed some other structures of this formula and put them higher, and DFT didn't calculate them, so one may still be lower."]}, "run_times": {"this_property": ["Our DFT code, r²SCAN single point (2 atoms, 8×8×8 k-mesh): 4 s on 4 vCPUs (Intel Xeon).", "Our DFT code, HSE06 single point (2 atoms, 7×7×7 k-mesh): 2 s on 16 vCPUs (Intel Xeon).", "Our DFT code, r²SCAN single point with band energies (2 atoms, 10×10×10 k-mesh, bands at 4 k-points): 6 s on 4 vCPUs (Intel Xeon).", "Our DFT code, r²SCAN DFPT Γ-point phonons, permittivity and Born charges with their ground state (2 atoms, 8×8×8 k-mesh, 8×8×8 k-mesh for the density and further k-points of its own for the field's response): 7 s on 4 vCPUs (Intel Xeon).", "pydefect, finite-size charge corrections, 27 runs: 2 to 4 s each on 4 vCPUs (AMD EPYC), summing to 79 s.", "Its runs, timed or not, include those on the perfect crystal, and any on an element, but not those behind its hull of competing phases."]}}